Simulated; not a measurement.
{"material": "amorphous SiO₂/largely crystalline HfO₂ with an oxide layer of 50% Ag and 50% Dy", "family": "dipole layers between amorphous silica and largely crystalline hafnia", "design": {"dopant": "Ag", "codopant": "Dy", "share": 50}, "added_cations_1e14_per_cm2": {"Ag": 3.63, "Dy": 3.63}, "method": "Learned potentials made this structure. NEP89 quenched the two films, and PET-MAD relaxed them, and then, with every mass set to 25 u, melted the middle of the stack at 5000 K, held it at 3200 K for 4.5 ps, cooled it to 1400 K in 9 ps and then to 100 K, and relaxed it. r²SCAN in our DFT code at 500 eV (PAW, Γ point, dipole correction) then relaxed it for up to 12 steps, towards 0.12 eV/Å. Atoms tagged 0 stayed where the potentials put them, and those tagged 2 moved as one body. The undoped stacks' and crystalline oxides' values were calculated beforehand in our DFT code, with the same PAW files. A threshold shift is the vacuum step of a blank, which is the same stack with a layer of HfO₂, less this stack's. The learned potential is poor for open 4f shells, so it melted Y in place of Dy, and only the DFT relaxation tells the two apart. There Dy is trivalent, with its 4f electrons held in the core, so their levels are left out of the gap.", "check_against_measurements": "This method missed its check: for six elements, differences between mean shifts were 0.32 V off, where 0.25 was allowed and predicting no change gives 0.44. That supports a large change's direction, and not its size. The other quantities are unchecked. No measured shift was compared for Ag. Measured with Dy alone, in other stacks: about −0.25 V from a 1 nm cap, of which an unknown share reached the interface (Van Elshocht et al., Journal of Vacuum Science and Technology B 27, 209, 2009).", "limits": "There is no silicon channel, gate metal or fixed charge, and the layer was put at the interface by hand. The potentials have no explicit long-range electrostatics. PET-MAD's energies favour large dipoles more than r²SCAN's do, so it probably exaggerates differences between layers. The slab's free faces can set its gap. The melt's height is fixed by an assumed volume for each oxide, which the added thickness mostly repeats.", "note": "This is one small glass. Its step scatters from glass to glass by 0.6 to 1.2 V, depending on the layer, so only the mean of many is a prediction. A state's shares are as our DFT code divides it among the atoms, and another division would give other shares.", "caution": "Some of these results are doubtful; see the notes after them.", "zero_of_the_shifts": "The blank only adds HfO₂ to HfO₂, which should shift nothing, yet its vacuum step lies 0.26 ± 0.05 V from that of the stack with no layer, for an unknown cause. So the zero of these shifts is unsure by about that much, and those from the blank were mostly more negative than the measured ones.", "threshold_shift_of_all_cells_V": {"mean": -0.834, "standard_error": 0.084, "cells": 120, "mean_from_the_stack_with_no_layer": -0.566}, "r2SCAN": {"vacuum_step_hafnia_less_silica_eV": -0.616, "slab_gap_eV": 2.618, "highest_filled_state_shares": {"Si": 0.0, "O": 0.43, "Hf": 0.04, "Dy": 0.0, "Ag": 0.54}, "lowest_empty_state_shares": {"Si": 0.02, "O": 0.42, "Hf": 0.05, "Dy": 0.04, "Ag": 0.48}, "threshold_shift_V": -0.857, "largest_force_left_eV_per_angstrom": 0.091, "dopants": {"Ag": {"effective_coordination_number": 2.81, "oxygen_bond_angstrom": 2.262, "share_of_its_oxygens_on_Si": 0.23, "share_of_its_oxygens_on_Hf": 0.77}, "Dy": {"effective_coordination_number": 5.32, "oxygen_bond_angstrom": 2.274, "share_of_its_oxygens_on_Si": 0.33, "share_of_its_oxygens_on_Hf": 0.78}}, "Si_O_Si_bridges": 43, "oxygens_on_one_Si": 10, "O_O_bonds": 0}, "structure_from_the_learned_potentials": {"cell_angstrom": [10.5, 10.5, 29.0], "elements": "Si Si O O O O O Si O O Si O O O Si O O O Si O O Si Si O O O O Si O O O O Si O Si O Si O Si O O O O O Si O Si Si Si O O Si Si O O O O O O Si O O O O O Si O Si Si O Si O O O O Hf O Hf Hf Hf O O O O O O Hf Hf Hf O O O Hf Hf Hf O O O O O Hf O O O O Hf Hf O O Hf O Hf O O O Hf Hf O O O Hf Hf O O Hf O Hf Hf O Hf O Hf O O O O O O O O O O O O Dy O Ag O O Ag Dy O O Dy O Dy Ag O O Ag", "tags": "0001110101000000110010010001101100011110110111111000000001011011000101102221221221121121121221121121222211112222121212121211112221221111111122221111111111111111", "positions_angstrom": [[7.484, 8.54, 6.358], [7.099, 0.85, 6.346], [1.597, 6.34, 6.015], [5.973, 0.96, 12.015], [4.696, 5.362, 12.519], [10.471, 0.574, 11.264], [4.735, 9.194, 9.024], [1.536, 7.669, 11.148], [6.748, 2.186, 5.48], [0.143, 8.45, 11.056], [2.865, 2.581, 6.482], [6.34, 3.605, 7.59], [8.898, 7.745, 6.404], [1.711, 3.65, 6.046], [1.023, 4.974, 6.657], [5.766, 0.5, 7.246], [2.265, 4.3, 12.863], [8.318, 4.735, 12.183], [5.43, 6.338, 6.121], [4.28, 2.982, 5.842], [7.581, 2.643, 10.57], [6.027, 9.98, 8.496], [9.657, 0.68, 8.176], [0.314, 3.059, 11.554], [5.428, 6.012, 7.736], [2.886, 7.628, 7.972], [1.308, 4.886, 8.259], [3.728, 4.107, 12.198], [2.143, 7.541, 12.633], [9.919, 5.189, 6.465], [6.788, 0.25, 9.689], [1.238, 6.199, 10.528], [6.574, 5.019, 8.373], [10.076, 2.051, 8.971], [5.82, 3.424, 6.049], [2.092, 1.737, 10.222], [6.347, 1.55, 10.528], [4.402, 2.816, 12.922], [0.933, 3.376, 13.046], [6.456, 7.503, 5.691], [4.895, 1.942, 9.875], [9.506, 4.75, 9.86], [7.07, 8.876, 7.906], [6.336, 9.134, 14.814], [5.61, 6.15, 13.628], [6.759, 4.896, 9.965], [8.11, 4.25, 10.678], [5.726, 1.952, 13.292], [9.649, 9.714, 10.858], [3.097, 2.569, 8.082], [2.08, 8.963, 5.886], [1.762, 10.338, 6.716], [2.645, 7.499, 6.367], [8.332, 1.097, 7.366], [2.472, 10.2, 8.16], [7.482, 9.965, 5.546], [10.321, 6.966, 8.416], [2.685, 8.585, 10.405], [4.007, 6.961, 5.678], [0.3, 5.646, 9.33], [6.66, 5.328, 14.511], [2.395, 1.121, 5.962], [9.408, 9.978, 9.262], [3.508, 3.907, 10.59], [0.201, 0.15, 7.046], [9.241, 6.435, 7.294], [7.943, 5.784, 7.986], [0.477, 1.886, 10.431], [3.154, 8.936, 8.894], [8.468, 9.4, 11.907], [3.402, 2.556, 9.665], [5.884, 4.93, 5.393], [5.494, 4.298, 21.59], [5.496, 7.798, 21.584], [8.021, 0.805, 21.784], [7.885, 8.553, 13.667], [8.018, 7.803, 21.781], [4.237, 0.798, 23.167], [2.764, 2.594, 18.486], [9.487, 4.3, 23.179], [2.767, 7.795, 21.774], [8.522, 2.34, 15.561], [7.453, 7.528, 17.285], [0.247, 0.811, 21.586], [0.273, 7.709, 17.174], [9.619, 3.028, 18.359], [4.239, 4.296, 23.173], [3.723, 9.221, 19.02], [7.2, 0.469, 15.857], [5.527, 2.55, 23.547], [5.11, 7.787, 18.708], [0.243, 4.298, 21.596], [9.487, 7.801, 23.168], [7.203, 7.867, 19.282], [5.853, 4.408, 19.418], [3.088, 2.544, 23.602], [6.082, 2.075, 17.077], [6.786, 2.638, 19.757], [0.279, 9.553, 23.53], [5.516, 1.106, 14.648], [1.656, 9.549, 22.063], [0.245, 7.797, 21.586], [2.771, 0.801, 21.777], [3.088, 9.546, 23.588], [6.874, 6.059, 20.028], [6.228, 0.878, 18.808], [0.336, 7.693, 19.277], [9.089, 8.593, 19.373], [8.338, 6.056, 23.601], [9.491, 0.802, 23.171], [5.498, 0.808, 21.588], [1.652, 2.548, 22.076], [8.94, 7.148, 14.682], [5.527, 9.549, 23.535], [1.258, 2.141, 14.042], [6.903, 6.051, 22.073], [8.258, 4.163, 14.126], [8.019, 4.302, 21.793], [6.276, 7.418, 12.825], [3.089, 6.051, 23.599], [9.137, 6.607, 16.739], [6.906, 9.553, 22.071], [1.467, 4.064, 17.723], [6.829, 4.696, 17.758], [7.912, 3.107, 17.353], [3.374, 9.03, 17.152], [4.236, 7.796, 23.163], [1.651, 6.046, 22.075], [8.34, 9.552, 23.599], [0.299, 4.372, 19.36], [0.278, 6.053, 23.547], [6.903, 2.552, 22.078], [1.836, 9.111, 19.699], [8.051, 0.818, 17.806], [1.492, 2.664, 19.957], [4.061, 0.76, 18.781], [1.397, 6.055, 19.943], [4.101, 3.946, 18.775], [6.611, 9.694, 19.901], [5.826, 10.046, 17.131], [8.34, 2.551, 23.607], [5.527, 6.05, 23.539], [0.279, 2.548, 23.55], [2.768, 4.297, 21.79], [4.058, 8.536, 13.19], [8.681, 10.053, 14.808], [0.007, 0.394, 14.148], [7.063, 2.78, 13.452], [4.535, 6.918, 14.627], [9.588, 0.567, 19.563], [5.377, 7.925, 16.496], [9.055, 4.675, 16.151], [2.207, 1.737, 16.757], [3.872, 0.505, 16.083], [3.08, 9.735, 14.529], [0.395, 3.004, 16.075], [0.391, 6.951, 13.797], [9.623, 5.941, 18.672], [10.382, 4.211, 13.979], [1.451, 8.778, 15.69]]}, "structure_after_r2SCAN": {"cell_angstrom": [10.5, 10.5, 29.0], "elements": "Si Si O O O O O Si O O Si O O O Si O O O Si O O Si Si O O O O Si O O O O Si O Si O Si O Si O O O O O Si O Si Si Si O O Si Si O O O O O O Si O O O O O Si O Si Si O Si O O O O Hf O Hf Hf Hf O O O O O O Hf Hf Hf O O O Hf Hf Hf O O O O O Hf O O O O Hf Hf O O Hf O Hf O O O Hf Hf O O O Hf Hf O O Hf O Hf Hf O Hf O Hf O O O O O O O O O O O O Dy O Ag O O Ag Dy O O Dy O Dy Ag O O Ag", "tags": "0001110101000000110010010001101100011110110111111000000001011011000101102221221221121121121221121121222211112222121212121211112221221111111122221111111111111111", "positions_angstrom": [[7.484, 8.54, 6.358], [7.099, 0.85, 6.346], [1.597, 6.34, 6.015], [5.894, 1.106, 11.994], [4.479, 5.524, 12.387], [10.484, 0.583, 11.232], [4.735, 9.194, 9.024], [1.45, 7.723, 11.141], [6.748, 2.186, 5.48], [0.037, 8.461, 11.013], [2.865, 2.581, 6.482], [6.34, 3.605, 7.59], [8.898, 7.745, 6.404], [1.711, 3.65, 6.046], [1.023, 4.974, 6.657], [5.766, 0.5, 7.246], [2.041, 4.495, 12.736], [8.314, 4.917, 12.053], [5.43, 6.338, 6.121], [4.28, 2.982, 5.842], [7.615, 2.672, 10.527], [6.027, 9.98, 8.496], [9.657, 0.68, 8.176], [0.169, 3.108, 11.501], [5.428, 6.012, 7.736], [2.886, 7.628, 7.972], [1.308, 4.886, 8.259], [3.49, 4.305, 12.04], [1.999, 7.685, 12.639], [9.919, 5.189, 6.465], [6.717, 0.307, 9.69], [1.215, 6.243, 10.523], [6.574, 5.019, 8.373], [10.076, 2.051, 8.971], [5.82, 3.424, 6.049], [2.079, 1.818, 10.255], [6.324, 1.643, 10.501], [4.065, 2.914, 12.65], [0.738, 3.548, 12.978], [6.456, 7.503, 5.691], [4.883, 2.121, 9.881], [9.508, 4.746, 9.785], [7.07, 8.876, 7.906], [5.923, 9.474, 14.565], [5.327, 6.443, 13.442], [6.727, 4.904, 9.954], [8.114, 4.286, 10.613], [5.452, 2.227, 13.113], [9.606, 9.764, 10.825], [3.097, 2.569, 8.082], [2.08, 8.963, 5.886], [1.762, 10.338, 6.716], [2.645, 7.499, 6.367], [8.332, 1.097, 7.366], [2.472, 10.2, 8.16], [7.482, 9.965, 5.546], [10.321, 6.966, 8.416], [2.632, 8.631, 10.402], [4.007, 6.961, 5.678], [0.304, 5.654, 9.323], [6.432, 5.697, 14.321], [2.395, 1.121, 5.962], [9.371, 9.985, 9.231], [3.338, 4.097, 10.426], [0.201, 0.15, 7.046], [9.241, 6.435, 7.294], [7.943, 5.784, 7.986], [0.455, 1.919, 10.427], [3.154, 8.936, 8.894], [8.357, 9.553, 11.799], [3.362, 2.657, 9.658], [5.884, 4.93, 5.393], [5.029, 4.866, 21.287], [5.031, 8.367, 21.28], [7.556, 1.373, 21.481], [7.544, 8.864, 13.512], [7.554, 8.371, 21.478], [3.772, 1.366, 22.864], [2.387, 3.118, 18.25], [9.022, 4.869, 22.876], [2.302, 8.363, 21.471], [8.088, 2.716, 15.333], [6.97, 8.002, 16.991], [-0.218, 1.379, 21.283], [-0.203, 8.134, 16.878], [9.245, 3.481, 18.09], [3.774, 4.864, 22.87], [3.298, 9.707, 18.825], [6.802, 0.832, 15.693], [5.062, 3.118, 23.244], [4.638, 8.242, 18.457], [-0.222, 4.867, 21.293], [9.022, 8.37, 22.865], [6.733, 8.408, 18.976], [5.449, 4.962, 19.12], [2.623, 3.112, 23.299], [5.648, 2.548, 16.857], [6.354, 3.188, 19.479], [-0.186, 10.121, 23.227], [5.198, 1.491, 14.511], [1.191, 10.117, 21.76], [-0.22, 8.365, 21.282], [2.306, 1.37, 21.474], [2.624, 10.114, 23.285], [6.448, 6.608, 19.729], [5.736, 1.417, 18.597], [-0.112, 8.224, 18.97], [8.631, 9.096, 19.032], [7.873, 6.624, 23.298], [9.026, 1.37, 22.868], [5.033, 1.377, 21.285], [1.186, 3.117, 21.773], [8.629, 7.499, 14.464], [5.062, 10.118, 23.232], [1.045, 2.325, 13.987], [6.438, 6.619, 21.769], [7.975, 4.465, 13.968], [7.554, 4.87, 21.49], [5.971, 7.706, 12.606], [2.624, 6.619, 23.296], [8.642, 6.991, 16.526], [6.441, 10.121, 21.768], [1.073, 4.568, 17.46], [6.492, 5.191, 17.489], [7.495, 3.536, 17.127], [2.916, 9.525, 16.974], [3.771, 8.364, 22.859], [1.186, 6.614, 21.772], [7.875, 10.12, 23.296], [-0.109, 4.895, 19.08], [-0.187, 6.621, 23.244], [6.438, 3.12, 21.775], [1.37, 9.647, 19.4], [7.598, 1.29, 17.612], [1.09, 3.212, 19.684], [3.621, 1.266, 18.549], [0.961, 6.597, 19.635], [3.715, 4.504, 18.442], [6.109, 10.21, 19.618], [5.366, 10.501, 16.911], [7.874, 3.119, 23.303], [5.062, 6.618, 23.236], [-0.186, 3.116, 23.247], [2.303, 4.866, 21.487], [3.86, 8.887, 12.987], [8.283, 10.408, 14.637], [-0.37, 0.744, 14.114], [6.654, 3.239, 13.184], [4.238, 7.212, 14.406], [9.205, 1.058, 19.267], [4.853, 8.384, 16.244], [8.707, 5.057, 15.925], [1.786, 2.166, 16.611], [3.444, 0.958, 15.865], [2.856, 10.02, 14.378], [0.005, 3.368, 15.954], [0.178, 7.046, 13.75], [9.162, 6.418, 18.437], [10.174, 4.413, 13.876], [1.105, 9.115, 15.442]]}, "notes_on_the_results": {"known_limit": "Where our DFT code holds a lanthanide's 4f shell in the core, it uses pslibrary's PAW files with an added f projector. That projector was set by agreement with VASP, so a repeat in VASP isn't wholly independent. "}, "run_times": ["melt and quench of 2 cells with the learned potential PET-MAD, 64 runs (160 atoms): 2,062 to 4,887 s each on 4 vCPUs (AMD EPYC, Intel Xeon).", "r²SCAN relaxation in our DFT code, 120 runs (160 atoms): 135 to 909 s each on 16 vCPUs (AMD EPYC, Intel Xeon).", "HSE06 single point in our DFT code, 3 runs (160 atoms): 547 to 818 s each on 16 vCPUs (AMD EPYC)."]}